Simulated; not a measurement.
{"formula": "Tc5Si3", "space_group": "I4/mcm", "property": "plasma frequency and Fermi velocity", "method": {"name": "r²SCAN", "program": "The DFT code and BoltzTraP2 26.3.1", "known_error": "In our tests on 28 metals, its plasma frequencies missed the measured ones by 13% in the median and were mostly too high, most of all in the magnets Fe and FeSn, at 1.7 and 2.6 times the measured."}, "notes": ["BoltzTraP2 interpolated the bands from 692 irreducible k-points. The sums over the Fermi surface are at 300 K, without spin–orbit coupling. The plasma frequency is Drude's, unscreened. All electrons are taken to have one mean free path λ, which isn't calculated. Correlations that make electrons heavier are left out."], "values": {"plasma_frequency_eV": 2.92, "rms_fermi_velocity_1e5_m_per_s": 2.32, "resistivity_times_mean_free_path_1e-16_ohm_m2": 14.5, "lowest_plasma_frequency_eV": 2.47, "highest_plasma_frequency_eV": 3.67, "resistivity_times_mean_free_path_along_best_axis_1e-16_ohm_m2": 10.3, "resistivity_times_mean_free_path_along_worst_axis_1e-16_ohm_m2": 18.4}, "structure": {"cell": {"a": 9.396, "c": 4.813}, "sites": [["Tc", "4b", 0, 0.5, 0.25], ["Tc", "16k", 0.0751, 0.2222, 0], ["Si", "4a", 0, 0, 0.25], ["Si", "8h", 0.1701, 0.6701, 0]], "relaxed_in": "r²SCAN", "starting_structure": "a calculated one from the Open Quantum Materials Database"}, "ground_state": {"method": "r²SCAN", "program": "dft", "energy_above_hull_meV_per_atom": 24, "magnetic_order": "none"}, "notes_on_the_results": {"notes": ["The plasma frequency is 2.47 eV in the ab plane and 3.67 along c, with a root mean square of 2.92. On their own k-mesh, these sums have 0.81 states per eV and atom at the Fermi level.", "The resistivity times λ is 18.4 × 10⁻¹⁶ Ω m² in the ab plane and 10.3 along c, with a harmonic mean of 14.5."]}, "run_times": {"this_property": ["r²SCAN single point with band energies, 7 runs (16 atoms, 256 k-points): from 8 s (bands at 46 k-points) to 34 s (bands at 692 k-points) on 16 vCPUs (AMD EPYC), summing to 2.4 min.", "BoltzTraP2, band interpolation and Boltzmann transport, 4 runs (16 atoms): from 3 s (12 bands, 46 irreducible k-points) to 6 s (13 bands, 692 irreducible k-points) on 4 vCPUs (Intel Xeon), summing to 17 s.", "Together these used 39 vCPU-minutes."]}}